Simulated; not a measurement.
{"formula": "Sc2AlMoO6", "space_group": "R3", "property": "dielectric response", "method": {"name": "r²SCAN+U (U = 2.7 eV on Mo) finite displacements for the vibrations and the Born charges, by forces and Berry phases, and HSE06 perturbation theory for the electronic permittivity, at 0 K, in its magnetic order and averaged over that order's domains", "program": "our DFT code", "known_error": "In our tests of this method on magnetic insulators in which HSE06 gave a value, most of them with a U, the electronic permittivity was typically 5% from the measured one (12 crystals, whose mean errors reached 10%), and the static one typically 7% (15, many measured at room temperature, whose mean errors reached 21%), but no tested crystal had a moment on a 4d or 5d metal."}, "notes": ["Perturbation theory here doesn't take r²SCAN with spin, so the electronic permittivity is HSE06's, on the same structure.", "The indices and the reflectance, at normal incidence, hold well below the gap and above the vibrations, and the polarisability is by Clausius and Mossotti's relation. A single permittivity is a mean over directions, and the single index and the reflectance follow from the mean electronic permittivity. The principal indices are listed lowest first, and the birefringence is their spread.", "Tensors have x along a and y in the plane of a and b, and a Born tensor is that of the atom at its site's listed position, with a row for each direction of the field. An element's sites are numbered in the structure's order.", "The listed frequencies are harmonic, at Γ and transverse, with each degenerate set given once. Stability away from Γ wasn't calculated.", "The static permittivity is for a cell that keeps its shape, so it leaves out any part from a piezoelectric strain.", "The remaining notes are on the crystal's structure and ground state.", "In r²SCAN+U, our DFT code puts Mo₂O₃, of which our lists have no measured sample, 0.2 eV per Mo below a mixture of Mo and MoO₂, with the metal at its fitted energy. VASP, whose U acts on other orbitals, puts it 0.1 eV above. So the energy of a reaction in which trivalent Mo changes its valence is unsure by a few tenths of an eV per Mo, which can bear on the energy above the hull.", "The gap in r²SCAN+U may be too narrow, but a U on Mo or W can also open a gap in a crystal that is really a metal.", "r²SCAN+U can choose the wrong magnetic order, or give one to a crystal that really has none."], "values": {"static_permittivity": 14.2, "electronic_permittivity": 4.38, "ionic_permittivity": 9.84, "refractive_index": 2.09, "principal_refractive_indices": [2.051, 2.112, 2.112], "birefringence": 0.06, "reflectance_below_the_gap": 0.125, "electronic_polarisability_Å3_per_formula_unit": 13.7, "static_permittivity_tensor": [[13.9, 0, 0], [0, 13.9, 0], [0, 0, 14.8]], "electronic_permittivity_tensor": [[4.46, 0, 0], [0, 4.46, 0], [0, 0, 4.21]], "born_charges_e": [{"site": "Sc1", "mean": 3.96, "tensor": [[4.28, -0.27, 0], [0.27, 4.28, 0], [0, 0, 3.32]]}, {"site": "Sc2", "mean": 3.97, "tensor": [[3.95, 0.03, 0], [-0.03, 3.95, 0], [0, 0, 4.02]]}, {"site": "Al", "mean": 3.34, "tensor": [[3.3, 0.19, 0], [-0.19, 3.3, 0], [0, 0, 3.43]]}, {"site": "Mo", "mean": 2.88, "tensor": [[2.95, 0.18, 0], [-0.18, 2.95, 0], [0, 0, 2.73]]}, {"site": "O1", "mean": -2.33, "tensor": [[-2.29, -0.37, 0.34], [-0.26, -2.41, -0.39], [0.44, -0.44, -2.29]]}, {"site": "O2", "mean": -2.39, "tensor": [[-2.46, 0.04, 0.06], [0.02, -2.49, 0.77], [0.01, 0.83, -2.21]]}], "infrared_active_frequencies_cm-1": [212, 253, 264, 278, 311, 334, 346, 403, 404, 435, 439, 463, 483, 524, 546, 595, 622, 682], "permittivity_that_each_adds": [0.04, 0.52, 0.96, 0.39, 0.4, 1.36, 0.91, 0.0, 0.26, 0.09, 2.74, 0.78, 0.72, 0.28, 0.35, 0.04, 0.01, 0.0], "other_optical_frequencies_cm-1": [], "highest_polar_longitudinal_frequency_cm-1": 749}, "structure": {"cell": {"a": 5.21, "c": 13.876}, "sites": [["Sc", "3a", 0, 0, 0], ["Sc", "3a", 0, 0, 0.5], ["Al", "3a", 0, 0, 0.2084], ["Mo", "3a", 0, 0, 0.7087], ["O", "9b", 0.0342, 0.3341, 0.2748], ["O", "9b", 0.0517, 0.6756, 0.782]], "relaxed_in": "r²SCAN+U (U = 2.7 eV on Mo)", "starting_structure": "a calculated one from the Alexandria database"}, "ground_state": {"method": "r²SCAN+U", "program": "our DFT code", "energy_above_hull_meV_per_atom": 58, "magnetic_order": "antiferromagnetic"}, "notes_on_the_results": {"notes": ["Of the 9.84 that the ions add to the mean permittivity, 2.74 comes from the vibration at 439 cm⁻¹ (kinetic energy 83% O and 10% Sc), 1.36 from that at 334 cm⁻¹ (62% O, 18% Sc and 16% Mo) and 0.96 from that at 264 cm⁻¹ (73% Sc and 12% O). The lowest vibration that adds 0.1 or more is at 253 cm⁻¹ (52% Sc and 42% Mo), and adds 0.52. The polar vibrations' mean frequency, weighted by what each adds and taken over inverse squares, is 359 cm⁻¹.", "The lowest optical vibration's kinetic energy is 54% Sc and 34% Mo, and the highest one's 100% O.", "For comparison, the crystal was relaxed again and calculated wholly in PBEsol, with a U of 4.38 eV on Mo. Its volume there is 0.8% smaller. Its gap on the k-mesh is then 3.00 eV. That gives a mean electronic permittivity of 4.82 and a static one of 14.9, with the lowest vibration at 210 cm⁻¹. That relaxation, and any run in PBEsol with phonons or Berry phases, count in this record's times, but not in its values."]}, "run_times": {"this_property": ["Our DFT code, r²SCAN+U finite-difference Γ-point phonons with their ground state (20 atoms, 48 k-points, spin-polarised): 11 min on 16 vCPUs (Intel Xeon).", "Our DFT code, r²SCAN+U single point with Berry-phase polarisation, 61 runs (20 atoms, 60 k-points, spin-polarised): 11 to 53 s each on 16 vCPUs, summing to 24 min.", "Our DFT code, HSE06 single point (20 atoms, 12 k-points, spin-polarised): 26 s on 16 vCPUs (Intel Xeon).", "Our DFT code, HSE06 DFPT permittivity and Born charges with their ground state (20 atoms, 12 k-points, further k-points of its own for the field's response, spin-polarised): 3.3 min on 16 vCPUs (Intel Xeon).", "Our DFT code, PBEsol+U single point (20 atoms, 48 k-points, spin-polarised): 31 s on 4 vCPUs (Intel Xeon).", "Our DFT code, PBEsol+U single point (20 atoms, 192 k-points, spin-polarised): 36 s on 16 vCPUs (Intel Xeon).", "Our DFT code, PBEsol+U relaxation (20 atoms, 48 k-points, spin-polarised, 6 steps): 17 s on 16 vCPUs (AMD EPYC).", "Our DFT code, PBEsol+U single point with band energies, 2 runs (20 atoms, 192 k-points, spin-polarised): 41 s (bands at 61 k-points) and 55 s (bands at 154 k-points) on 16 vCPUs (Intel Xeon).", "Our DFT code, PBEsol+U DFPT Γ-point phonons, permittivity and Born charges with their ground state (20 atoms, 48 k-points, further k-points of its own for the field's response, spin-polarised): 2.0 min on 16 vCPUs (Intel Xeon).", "Together these used 12 vCPU-hours."]}}